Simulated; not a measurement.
{"formula": "SrMnIrSi2", "space_group": "I-4m2", "property": "Bader charges", "method": {"name": "r²SCAN, with Bader's analysis of the density", "program": "our DFT code", "known_error": "In our tests on over 100 crystals, our DFT code's and VASP's mean charges of an element differed by 0.01 e in the median, and by about 0.3 e at most, in perchlorates, where our DFT code's match a calculation with all the electrons."}, "notes": ["A Bader charge is not an oxidation state: in a salt it's usually smaller, and in an alloy it also counts how the atoms share the space.", "Our own script averages the atoms' charges, and gives any maximum of the density on a bond between two like atoms of a non-metal or metalloid to those atoms.", "Electrons between the atoms, as in an electride, count as an atom's unless the density has a maximum there.", "The values leave out spin–orbit coupling.", "The remaining notes are on the crystal's structure and ground state.", "r²SCAN can give a metal moments that are too large, or that the real one lacks, and can choose the wrong order."], "caution": "The crystal's structure or ground state is in some doubt; see the notes after the results.", "values": {"mean_charges_e": {"Sr": 1.35, "Mn": 0.5, "Ir": -1.66, "Si": -0.1}, "mean_basin_volumes_Å3": {"Sr": 16.8, "Mn": 12.8, "Ir": 24.3, "Si": 17.5}}, "structure": {"cell": {"a": 4.08, "c": 10.678}, "sites": [["Sr", "2a", 0, 0, 0], ["Mn", "2c", 0, 0.5, 0.25], ["Ir", "2d", 0, 0.5, 0.75], ["Si", "4e", 0, 0, 0.3727]], "relaxed_in": "r²SCAN", "starting_structure": "a calculated one from the Alexandria database"}, "ground_state": {"method": "r²SCAN", "program": "our DFT code", "energy_above_hull_meV_per_atom": 24, "magnetic_order": "ferromagnetic", "kind_of_order_is_decided_in_this_method": false}, "notes_on_the_results": {"notes": ["The remaining notes are on the crystal's structure and ground state.", "The magnetic order is undecided, since the lowest states are too close to rank with confidence."]}, "run_times": {"this_property": ["Our DFT code, r²SCAN single point with Bader charges (5 atoms, 12×12×12 k-mesh, spin-polarised): 73 s on 4 vCPUs (AMD EPYC)."]}}